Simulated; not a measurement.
{"formula": "Sc4GaGeN", "space_group": "Cmcm", "property": "Bader charges", "method": {"name": "r²SCAN, with Bader's analysis of the density", "program": "our DFT code", "known_error": "In our tests on over 100 crystals, our DFT code's and VASP's mean charges of an element differed by 0.01 e in the median, and by about 0.3 e at most, in perchlorates, where our DFT code's match a calculation with all the electrons."}, "notes": ["A Bader charge is not an oxidation state: in a salt it's usually smaller, and in an alloy it also counts how the atoms share the space.", "Our own script averages the atoms' charges, and gives any maximum of the density on a bond between two like atoms of a non-metal or metalloid to those atoms.", "Electrons between the atoms, as in an electride, count as an atom's unless the density has a maximum there."], "caution": "The crystal's structure or ground state is in some doubt; see the notes after the results.", "values": {"mean_charges_e": {"Sc": 1.56, "Ga": -2.14, "Ge": -2.15, "N": -1.97}, "mean_basin_volumes_Å3": {"Sc": 11.7, "Ga": 34.3, "Ge": 34.7, "N": 13.5}}, "structure": {"cell": {"a": 6.007, "b": 14.33, "c": 6.007}, "sites": [["Sc", "4c", 0, 0.0863, 0.25], ["Sc", "4c", 0, 0.4138, 0.25], ["Sc", "8d", 0.25, 0.25, 0], ["Ga", "4c", 0, 0.6109, 0.25], ["Ge", "4c", 0, 0.8895, 0.25], ["N", "4c", 0, 0.2494, 0.25]], "relaxed_in": "r²SCAN", "starting_structure": "a calculated one from the Alexandria database"}, "ground_state": {"method": "r²SCAN", "program": "our DFT code", "energy_above_hull_meV_per_atom": 59, "magnetic_order": "none"}, "notes_on_the_results": {"notes": ["The remaining notes are on the crystal's structure and ground state.", "The ground state's bands, in r²SCAN, touch or overlap only slightly, and that functional can close a real gap."]}, "run_times": {"this_property": ["Our DFT code, r²SCAN single point with Bader charges (14 atoms, 420 k-points): 26 s on 16 vCPUs (Intel Xeon)."]}}